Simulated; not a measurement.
{"formula": "La2YPd4Ge3", "space_group": "P-4m2", "property": "optical response and colour of a metal", "method": {"name": "r²SCAN", "program": "dft", "known_error": "In our tests on 21 metals, its reflectance near 633 nm missed the measured one by 4 percentage points in the median, but by 19 to 28 in copper, TiN and AuAl₂, and in an earlier test by 38 in VN."}, "notes": ["The spectrum is that of independent particles, without local fields or spin–orbit coupling. The free electrons' damping isn't calculated, but taken as 0.1 eV. The transitions between bands are smeared by 0.1 eV, and their lifetimes, which would smooth peaks and dips, are left out.", "A reflectance is a flat surface's at normal incidence, and the colour is that of its mirror reflection in daylight. They and ε are means over polarisations. The film is free-standing and has that mean ε, and the sunlight is AM1.5G. The sphere is far smaller than the wavelength, and a value for a range is a mean over photon energy. The dip is the lowest clear local minimum from 390 to 750 nm, and its place is only rough.", "r²SCAN misplaces the f levels of La, so the transitions from or to them are unreliable.", "The lowest plasmon is taken as the first energy at which ε₁ rises through zero with an ε₂ under 2, or under 5 if that zero is sharp. The strongest peak of energy loss can lie far higher. Over 8 eV ε₁ often grazes zero, so the plasmon can be many eV wide, and another zero could have counted. Its energy hasn't been tested against measurement."], "values": {"unscreened_plasma_energy_of_free_electrons_eV": 3.5, "least_unscreened_plasma_energy_over_polarisations_eV": 2.9, "polarisation_of_plasmon_and_onset": "across c", "lowest_plasmon_eV": 12.88, "interband_onset_eV": null, "reflectance_percent": {"450 nm": 43, "550 nm": 47, "633 nm": 47, "650 nm": 49}, "permittivity_at_633_nm": {"ε1": -0.18, "ε2": 13}, "dip_in_reflectance": {"wavelength_nm": 420, "reflectance_percent": 36}, "interband_ε2": {"0.5 eV": 46, "0.75 eV": 29, "1 eV": 25, "1.25 eV": 22, "1.5 eV": 19, "2 eV": 12, "3 eV": 9.1, "5 eV": 7.6}, "plasmonic_quality_−ε1/ε2_at_633_nm": 0.01, "colour_CIELAB": {"L*": 74, "a*": -4, "b*": 3, "C*": 5}, "sunlight_absorbed_by_an_opaque_piece_percent": 47, "daylight_through_a_10_nm_film_percent": 31, "width_of_hyperbolic_range_eV": 0.0, "absorption_of_a_small_sphere_in_water_um2_per_um3": {"400 to 700 nm": 19, "700 to 1350 nm": 7.1}, "mean_interband_ε2_from_800_to_2500_nm": 26}, "structure": {"cell": {"a": 4.304, "c": 11.281}, "sites": [["La", "2g", 0, 0.5, 0.276], ["Y", "1a", 0, 0, 0], ["Pd", "1c", 0.5, 0.5, 0.5], ["Pd", "1d", 0, 0, 0.5], ["Pd", "2g", 0, 0.5, 0.8419], ["Ge", "1b", 0.5, 0.5, 0], ["Ge", "2g", 0, 0.5, 0.6209]], "relaxed_in": "r²SCAN", "starting_structure": "a calculated one from the Alexandria database"}, "ground_state": {"method": "r²SCAN", "program": "dft", "energy_above_hull_meV_per_atom": 85, "magnetic_order": "none"}, "notes_on_the_results": {"notes": ["The free electrons' plasma energy is 3.50 eV (3.8 across c and 2.9 along c). The plasmon is given for light polarised across c, where the crystal conducts best. That polarisation's ε₁ first rises through zero at 1.40 eV, but with an ε₂ of 14 that is too damped to count as a plasmon. The lowest zero that is sharp, or has little loss, is the plasmon at 12.88 eV.", "Up to 8 eV, the mean ε₂ of the transitions between bands has a local peak of 12 at 3.5 eV. For light polarised across c, the ε₂ of the transitions between bands is already over 1 at 0.3 eV, the lowest energy that is looked at, so no onset is given. A clear window, in which it stays under 1 just above the plasmon, is looked for only where the plasmon lies under 5 eV.", "At 633 nm, by axis, ε is 2.5 + 12i across c and −5.6 + 13i along c. Depending on the polarisation, it reflects 42% across c and 57% along c, a contrast of 15 points.", "Between 0.5 and 5 eV, a small sphere of it in water absorbs with its most prominent peak at 2.80 eV, where its cross-section for each volume is 29 μm² per μm³ and ε is −2.3 + 9.8i for the polarisation that absorbs most. By 5 eV that cross-section has risen further, to 59. The sphere's plasmon needs ε₁ near −3.5 and a small ε₂.", "From 3.42 eV to 5.12 eV, ε₁ is negative for one polarisation and positive for another, and that is the widest of several such stretches. But to count as hyperbolic it has to be larger in size than ε₂ in both, and no such range is 0.05 eV wide. Within that stretch it comes nearest at 3.72 eV, where ε is 2.5 + 10i across c and −3.0 + 11i along c."]}, "run_times": {"this_property": ["r²SCAN single point with independent-particle optics (10 atoms, 294 k-points, 147-point k-mesh for the optics, 185 bands, k·p interpolation between the k-points): 3.7 min on 4 vCPUs (Intel Xeon)."]}}